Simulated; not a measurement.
{"formula": "Ba2Mg3In2", "space_group": "C2/m", "property": "orbital make-up of the electronic states", "method": {"name": "r²SCAN, with Löwdin's projections of the states", "program": "our DFT code", "known_error": "In our tests on 61 crystals, our DFT code and VASP agreed within 0.05 eV on a centre and 1 point on a share nine times in ten, but another choice of orbitals often changes a share by 10 to 60% of itself, and typically moves a centre by 0.1 eV, or by 0.3 for an early metal's d and 0.7 for a metal's p."}, "notes": ["Our DFT code projects the states on free atoms' orbitals, made orthogonal by Löwdin's method, and our own script averages over energy, so counts and shares are approximate.", "A shell's centre is the mean energy of the middle 80% of its filled states, over all its element's atoms, and its marks are the means around their 10% and 90% points. Its count includes its share of the bonds, so a formally empty shell has one too.", "Energies are from the Fermi level, and states are counted down to −17 eV. A shell may have gaps between its marks, so its centre is a mean and needn't be a level. Weight in a distant band can pull a mark far out, and the centre too.", "Densities of states are of both spins, and are converged to about 5%, except beside narrow peaks and in dips. Those at the Fermi level are averaged over about 0.1 eV, so beside a steep edge they take in its tail.", "The rest of the states lies in shells that aren't named, such as most elements' outer s, or in no orbital, as between the atoms. Most metals' empty p shells aren't projected on, so their neighbours' counts and shares take in part of that weight.", "The empty d shell of Ba is projected on for the shares, and not for the counts.", "The d shell of Ba is wide enough to take in part of the neighbours' states, so its weight at the Fermi level can be too high.", "These states are calculated without spin–orbit coupling, which would split Ba 5p and In 5p."], "caution": "The crystal's structure or ground state is in some doubt; see the notes after the results.", "values": {"filled_shells": {"Ba 5p": {"electrons_per_atom": 6.0, "centre_eV": -14.13, "lower_mark_eV": -14.4, "upper_mark_eV": -14.0}, "In 5s": {"electrons_per_atom": 1.7, "centre_eV": -5.38, "lower_mark_eV": -6.8, "upper_mark_eV": -2.1}, "In 5p": {"electrons_per_atom": 3.5, "centre_eV": -1.64, "lower_mark_eV": -4.1, "upper_mark_eV": -0.4}}, "states_at_the_fermi_level_per_eV_per_atom": 0.49, "mean_states_per_eV_per_atom_in_ranges_from_the_fermi_level": {"−1.5 to 0 eV": 0.59, "−0.3 to 0 eV": 0.51, "0 to 0.3 eV": 0.56, "0 to 1.5 eV": 0.58}, "shares_at_the_fermi_level_percent": {"Ba 5d": 43, "In 5p": 34, "In 5s": 3, "the rest": 20}, "states_at_the_fermi_level_per_eV_per_atom_of_its_element": {"Ba 5d": 0.75, "In 5s": 0.049, "In 5p": 0.58}}, "structure": {"cell": {"a": 12.84, "b": 4.88, "c": 8.368, "beta": 118.92}, "sites": [["Ba", "4i", 0.3641, 0, 0.2355], ["Mg", "2a", 0, 0, 0], ["Mg", "4i", 0.1386, 0, 0.4247], ["In", "4i", 0.3576, 0, 0.7915]], "relaxed_in": "r²SCAN", "starting_structure": "a calculated one from the Alexandria database"}, "ground_state": {"method": "r²SCAN", "program": "our DFT code", "energy_above_hull_meV_per_atom": 64, "magnetic_order": "ferromagnetic", "kind_of_order_is_decided_in_this_method": false}, "notes_on_the_results": {"notes": ["Within 1.5 eV of the Fermi level the density of states, per eV and atom and averaged over about 0.1 eV, is highest (0.79) at −0.85 eV. Within 1.5 eV of the Fermi level it is lowest (0.43) at +1.45 eV.", "The remaining notes are on the crystal's structure and ground state.", "The magnetic order is undecided, since a rougher run with opposed spins, which are slight within the atomic spheres, ended near or below parallel spins and wasn't followed up. DFT often gives a metal weak moments that the real one lacks, so this one's may not be real."]}, "run_times": {"this_property": ["Our DFT code, r²SCAN single point with density of states, 2 runs (7 atoms, 9×9×9 k-mesh, 16×16×16 k-mesh for the density of states, spin-polarised): 2.0 to 4.4 min each on 16 vCPUs.", "Of these, the runs added for the analysis of the shells (methods run: r²SCAN) used 32 vCPU-minutes.", "Of these, the runs added for the analysis of the Fermi level (methods run: r²SCAN) used 70 vCPU-minutes.", "A calculation may also rest on runs that weren't added for it."]}}